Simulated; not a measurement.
{"formula": "Na3WO4Cl", "space_group": "P4/nmm", "property": "relaxed structure and ground state", "method": {"name": "optB88-vdW", "program": "VASP 6.6.1", "in_general": "The crystal is relaxed with density functional theory in VASP, a plane-wave PAW code, using optB88-vdW, a nonlocal van der Waals functional, with spin. DFT starts from a learned potential's guess (PET-MAD or PET-OMat) where that lies near the starting structure, and from the starting structure too where the guess goes far. A few collinear magnetic orders are tried wherever a moment survives, and the relaxation keeps the starting symmetry unless such an order lowers it. All this is at 0 K, for perfectly ordered crystals, without zero-point energy, spin–orbit coupling or a Hubbard U. VASP gives the energies, forces and stresses, and our own optimiser moves the atoms and the cell, with the stress corrected for the finite cutoff."}, "values": {"volume_Å3_per_atom": 16.62, "density_g_per_cm3": 3.91, "formation_energy_eV_per_atom": -2.315, "band_gap_eV": 4.63, "least_direct_gap_eV": 4.66, "magnetic_order": "none"}, "structure": {"origin_choice": 2, "cell": {"a": 7.498, "c": 5.322}, "sites": [["Na", "2c", 0.25, 0.25, 0.3537], ["Na", "4d", 0, 0, 0], ["W", "2b", 0.75, 0.25, 0.5], ["O", "8i", 0.25, 0.5586, 0.2966], ["Cl", "2c", 0.25, 0.25, 0.8374]], "relaxed_in": "optB88-vdW", "starting_structure": "a measured one from the Crystallography Open Database", "before_relaxation": {"space_group": "P4/nmm", "origin_choice": 2, "cell": {"a": 7.518, "c": 5.36}, "sites": [["Na", "2c", 0.25, 0.25, 0.3603], ["Na", "4d", 0, 0, 0], ["W", "2b", 0.75, 0.25, 0.5], ["O", "8i", 0.25, 0.5611, 0.3019], ["Cl", "2c", 0.25, 0.25, 0.8435]]}}, "measured": ["Measured at an unlisted temperature: a = 7.518 Å and c = 5.360 Å (Han et al., Journal of Solid State Chemistry, 2016; COD 1561544). The relaxed volume is 1.2% smaller. In the measured cell, the relaxed fractional coordinates put every atom within 0.04 Å of its measured place."], "notes_on_the_results": {"notes": ["Relaxed Na₃WO₄Cl: space group P4/nmm, 18 atoms in the primitive cell, 16.62 Å³ per atom, 3.91 g/cm³", "Neighbours: Na1 has 4 O at 2.33 Å and 2 Cl at 2.57 and 2.75 Å [NaO₄Cl₂ octahedron, angles 83 to 97°]. Na2 has 4 O at 2.49 Å and 2 Cl at 2.79 Å [NaO₄Cl₂ octahedron, angles 79 to 101°]. W has 4 O at 1.80 Å [WO₄ tetrahedron]. O has 1 W at 1.80 Å and 3 Na (1 at 2.33 and 2 at 2.49 Å). Cl has 6 Na (1 at 2.57, 1 at 2.75 and 4 at 2.79 Å). The shortest Na–Na distance is 3.25 Å and Na–W 3.76 Å.", "Formation energy: −2.315 eV per atom, from bcc Na (space group Im-3m), bcc W (space group Im-3m), O₂ molecules and Cl₂ molecules.", "Magnetism: no moments survive from a start with parallel spins.", "Band gap (optB88-vdW): 4.63 eV, indirect, from Z to Γ. The least direct gap is 4.66 eV, at Γ."]}, "run_times": {"this_calculation": ["VASP, optB88-vdW single point, 2 runs (18 atoms): 97 s (72 k-points) and 8.3 min (16 k-points, spin-polarised, light settings) on 32 vCPUs (AMD EPYC).", "The learned potential PET-OMat, finite-difference Hessian to precondition DFT's relaxation (18 atoms): 12 s on 4 vCPUs (Intel Xeon).", "VASP, optB88-vdW relaxation (18 atoms, 16 k-points, 3 steps): 76 s on 32 vCPUs (AMD EPYC).", "VASP, optB88-vdW single point with band energies (18 atoms, 45 k-points, bands at 61 k-points): 2.3 min on 32 vCPUs (AMD EPYC).", "Together these used 7.2 vCPU-hours."]}}